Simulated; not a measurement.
{"material": "amorphous SiO₂/largely crystalline HfO₂ with an oxide layer of 75% Y and 25% Ti", "family": "dipole layers between amorphous silica and largely crystalline hafnia", "design": {"dopant": "Ti", "codopant": "Y", "share": 75}, "added_cations_1e14_per_cm2": {"Ti": 1.81, "Y": 5.44}, "method": "Learned potentials made this structure. NEP89 quenched the two films, and PET-MAD relaxed them, and then, with every mass set to 25 u, melted the middle of the stack at 5000 K, held it at 3200 K for 4.5 ps, cooled it to 1400 K in 9 ps and then to 100 K, and relaxed it. r²SCAN at 500 eV (PAW, Γ point, dipole correction) then relaxed it for up to 12 steps, towards 0.12 eV/Å. Atoms tagged 0 stayed where the potentials put them, and those tagged 2 moved as one body. The undoped stacks' and crystalline oxides' values were calculated beforehand in the DFT code, with the same PAW files. A threshold shift is the vacuum step of a blank, which is the same stack with a layer of HfO₂, less this stack's.", "check_against_measurements": "This method missed its check: for six elements, differences between mean shifts were 0.32 V off, where 0.25 was allowed and predicting no change gives 0.44. That supports a large change's direction, and not its size. The other quantities are unchecked. Measured with Ti alone, in other stacks: about +0.25 V for 1 nm of its oxide (Maeng et al., Applied Physics Letters 96, 082905, 2010). Measured with Y alone, in other stacks: −0.14 V for 0.1 nm of its oxide, and −0.22 V for 0.7 nm (Zheng et al., IEEE Transactions on Electron Devices, 2022).", "limits": "There is no silicon channel, gate metal or fixed charge, and the layer was put at the interface by hand. The potentials have no explicit long-range electrostatics. PET-MAD's energies favour large dipoles more than r²SCAN's do, so it probably exaggerates differences between layers. The slab's free faces can set its gap. The melt's height is fixed by an assumed volume for each oxide, which the added thickness mostly repeats.", "note": "This is one small glass. Its step scatters from glass to glass by 0.6 to 1.2 V, depending on the layer, so only the mean of many is a prediction. A state's shares are as the DFT code divides it among the atoms, and another division would give other shares.", "zero_of_the_shifts": "The blank only adds HfO₂ to HfO₂, which should shift nothing, yet its vacuum step lies 0.26 ± 0.05 V from that of the stack with no layer, for an unknown cause. So the zero of these shifts is unsure by about that much, and those from the blank were mostly more negative than the measured ones. This layer's mean shift is negative from the blank and positive from the stack with no layer, so the calculation doesn't show which way it moves a threshold.", "threshold_shift_of_all_cells_V": {"mean": -0.217, "standard_error": 0.07, "cells": 128, "mean_from_the_stack_with_no_layer": 0.047}, "r2SCAN": {"vacuum_step_hafnia_less_silica_eV": -0.801, "slab_gap_eV": 4.047, "highest_filled_state_shares": {"Si": 0.0, "O": 0.96, "Hf": 0.04, "Ti": 0.0, "Y": 0.0}, "lowest_empty_state_shares": {"Si": 0.0, "O": 0.21, "Hf": 0.06, "Ti": 0.71, "Y": 0.01}, "threshold_shift_V": -1.032, "largest_force_left_eV_per_angstrom": 0.434, "dopants": {"Ti": {"effective_coordination_number": 3.91, "oxygen_bond_angstrom": 1.813, "share_of_its_oxygens_on_Si": 0.14, "share_of_its_oxygens_on_Hf": 0.57}, "Y": {"effective_coordination_number": 5.45, "oxygen_bond_angstrom": 2.266, "share_of_its_oxygens_on_Si": 0.38, "share_of_its_oxygens_on_Hf": 0.62}}, "Si_O_Si_bridges": 42, "oxygens_on_one_Si": 12, "O_O_bonds": 0}, "structure_from_the_learned_potentials": {"cell_angstrom": [10.5, 10.5, 29.0], "elements": "Si O O O O Si O Si O O O O O O O O Si O O O O Si Si O Si Si Si Si O O O O O O O O O Si O O O Si Si O O O Si O Si Si Si Si O O Si O O O O O O O Si Si O O Si Si O Si O O Hf O O O Hf O O Hf O Hf Hf Hf O O O Hf Hf Hf O O O O O O O O O O O Hf O Hf Hf O O O Hf Hf O Hf O Hf O O O O O Hf Hf O O O O O Hf O O O O Hf Hf O Hf O O O O O O O Hf Hf O Ti O O Y O O O O Y O O Y O Ti Y Y Y O O O", "tags": "111110011001101000000000011101110111111111001001100110110110101100000001212111111121211212121212122122221121111111212222212221112212211122221222111111111111111111111", "positions_angstrom": [[0.973, 10.211, 11.522], [5.054, 3.057, 9.369], [5.754, 1.062, 14.777], [2.466, 5.792, 12.222], [4.052, 0.323, 10.113], [8.188, 0.898, 6.692], [1.486, 5.811, 5.043], [4.336, 1.993, 10.376], [10.379, 6.22, 11.919], [5.612, 6.841, 7.04], [10.018, 4.666, 8.302], [6.433, 5.46, 9.097], [8.252, 4.943, 13.009], [2.063, 1.444, 7.663], [8.608, 9.105, 10.308], [3.98, 1.221, 5.714], [5.26, 0.381, 6.285], [0.76, 6.857, 7.358], [5.217, 0.581, 7.886], [10.128, 4.132, 5.796], [8.543, 2.496, 7.019], [6.962, 6.324, 7.838], [1.515, 7.2, 5.952], [6.756, 0.891, 5.88], [4.861, 9.972, 8.994], [1.201, 5.439, 11.309], [1.25, 2.448, 10.799], [0.077, 1.074, 16.083], [9.312, 0.175, 5.718], [2.862, 2.571, 10.582], [8.511, 7.439, 13.327], [5.795, 7.606, 12.429], [3.102, 7.544, 6.166], [10.014, 9.862, 12.196], [5.439, 1.748, 11.573], [1.988, 9.19, 12.245], [6.208, 9.399, 9.65], [7.416, 3.947, 13.971], [1.215, 10.14, 9.892], [0.429, 1.96, 9.434], [5.128, 4.863, 11.322], [7.036, 2.186, 11.629], [1.259, 4.335, 5.757], [4.125, 8.691, 8.301], [1.43, 5.772, 9.7], [7.865, 5.227, 6.973], [2.407, 1.551, 6.033], [10.263, 5.826, 14.557], [9.389, 6.077, 13.197], [0.943, 5.465, 8.18], [9.067, 4.085, 7.052], [7.694, 9.156, 8.996], [8.043, 0.999, 11.192], [0.387, 9.993, 7.582], [8.499, 10.015, 11.654], [7.255, 3.43, 10.62], [1.448, 0.438, 5.337], [1.094, 1.288, 11.911], [7.349, 2.542, 13.162], [7.754, 7.709, 8.271], [0.738, 3.859, 11.334], [8.077, 10.421, 8.037], [5.945, 4.281, 10.097], [7.03, 8.104, 13.377], [0.643, 8.482, 5.4], [5.111, 9.277, 5.961], [0.287, 9.986, 5.959], [4.492, 8.036, 6.844], [2.027, 2.975, 5.299], [0.948, 0.635, 8.584], [1.867, 4.512, 7.26], [6.541, 2.333, 16.953], [8.49, 9.722, 22.418], [6.227, 4.552, 18.266], [4.609, 9.715, 23.905], [9.069, 0.77, 15.616], [10.061, 0.952, 19.697], [4.289, 6.19, 16.252], [3.44, 0.502, 13.62], [9.664, 4.767, 16.199], [6.231, 7.82, 17.991], [4.823, 7.968, 19.799], [0.655, 0.96, 23.515], [4.968, 8.075, 16.24], [7.375, 0.973, 22.135], [8.78, 8.006, 18.429], [0.695, 9.626, 19.548], [5.907, 0.968, 23.529], [7.54, 6.229, 18.517], [3.247, 6.206, 22.424], [3.471, 9.703, 20.338], [1.8, 9.708, 23.943], [6.006, 6.284, 20.016], [4.61, 6.21, 23.906], [3.5, 6.182, 20.166], [1.802, 6.205, 23.943], [3.392, 2.582, 15.964], [7.055, 6.222, 23.957], [1.805, 2.707, 23.942], [0.846, 4.669, 17.534], [4.66, 4.466, 21.941], [0.658, 7.959, 23.52], [4.656, 0.963, 21.943], [0.657, 4.458, 23.519], [1.932, 2.796, 17.627], [3.681, 8.1, 18.168], [4.612, 2.718, 23.898], [6.415, 8.126, 14.867], [7.458, 2.811, 18.708], [10.126, 7.978, 19.9], [5.92, 4.515, 14.331], [4.397, 0.998, 19.865], [3.498, 2.788, 20.4], [10.268, 4.517, 19.766], [9.902, 0.972, 21.932], [5.895, 2.508, 19.831], [9.907, 7.967, 21.936], [4.66, 7.958, 21.946], [9.86, 9.722, 23.889], [5.906, 4.468, 23.531], [8.493, 6.222, 22.424], [1.506, 7.846, 16.627], [7.378, 7.97, 22.138], [7.055, 2.719, 23.951], [7.052, 9.719, 23.948], [8.745, 9.759, 20.313], [4.726, 4.491, 19.832], [5.88, 9.875, 19.65], [2.129, 0.958, 22.127], [9.861, 6.216, 23.897], [0.778, 2.756, 19.462], [8.491, 2.722, 22.42], [3.246, 9.709, 22.426], [0.765, 6.341, 19.579], [7.488, 9.579, 18.549], [8.293, 3.598, 15.291], [9.904, 4.47, 21.935], [2.133, 7.957, 22.134], [7.377, 4.475, 22.14], [2.129, 4.458, 22.129], [6.751, 10.073, 16.757], [9.863, 2.718, 23.892], [5.908, 7.965, 23.533], [3.245, 2.71, 22.421], [0.454, 0.912, 17.722], [7.212, 1.031, 15.854], [8.77, 6.133, 20.247], [8.399, 0.972, 18.444], [1.597, 8.493, 14.578], [8.269, 6.043, 16.646], [1.167, 10.492, 15.516], [3.863, 9.822, 16.159], [0.489, 2.664, 16.023], [2.416, 6.264, 17.921], [3.476, 4.208, 18.141], [3.14, 1.187, 18.291], [4.167, 9.372, 12.505], [7.372, 9.606, 12.764], [3.981, 0.934, 15.206], [5.048, 4.084, 16.394], [2.125, 9.728, 17.749], [4.476, 5.889, 13.033], [3.651, 7.973, 14.133], [8.867, 4.304, 18.321], [8.825, 2.708, 20.315]]}, "structure_after_r2SCAN": {"cell_angstrom": [10.5, 10.5, 29.0], "elements": "Si O O O O Si O Si O O O O O O O O Si O O O O Si Si O Si Si Si Si O O O O O O O O O Si O O O Si Si O O O Si O Si Si Si Si O O Si O O O O O O O Si Si O O Si Si O Si O O Hf O O O Hf O O Hf O Hf Hf Hf O O O Hf Hf Hf O O O O O O O O O O O Hf O Hf Hf O O O Hf Hf O Hf O Hf O O O O O Hf Hf O O O O O Hf O O O O Hf Hf O Hf O O O O O O O Hf Hf O Ti O O Y O O O O Y O O Y O Ti Y Y Y O O O", "tags": "111110011001101000000000011101110111111111001001100110110110101100000001212111111121211212121212122122221121111111212222212221112212211122221222111111111111111111111", "positions_angstrom": [[0.994, 10.23, 11.509], [5.059, 3.065, 9.36], [5.936, 0.9, 14.33], [2.519, 5.897, 12.228], [4.072, 0.318, 10.127], [8.188, 0.898, 6.692], [1.486, 5.811, 5.043], [4.389, 1.993, 10.389], [10.517, 6.389, 11.612], [5.612, 6.841, 7.04], [10.018, 4.666, 8.302], [6.423, 5.472, 9.092], [8.547, 4.919, 12.64], [2.063, 1.444, 7.663], [8.654, 9.088, 10.259], [3.98, 1.221, 5.714], [5.26, 0.381, 6.285], [0.76, 6.857, 7.358], [5.217, 0.581, 7.886], [10.128, 4.132, 5.796], [8.543, 2.496, 7.019], [6.962, 6.324, 7.838], [1.515, 7.2, 5.952], [6.756, 0.891, 5.88], [4.861, 9.972, 8.994], [1.339, 5.485, 11.223], [1.289, 2.466, 10.802], [0.339, 0.93, 15.588], [9.312, 0.175, 5.718], [2.91, 2.541, 10.62], [8.449, 7.441, 12.875], [5.756, 7.696, 12.183], [3.102, 7.544, 6.166], [10.048, 9.838, 12.166], [5.563, 1.73, 11.51], [2.011, 9.17, 12.161], [6.22, 9.41, 9.636], [7.738, 4.02, 13.712], [1.227, 10.15, 9.879], [0.465, 1.98, 9.436], [5.175, 4.832, 11.337], [7.152, 2.181, 11.531], [1.259, 4.335, 5.757], [4.125, 8.691, 8.301], [1.601, 5.746, 9.624], [7.865, 5.227, 6.973], [2.407, 1.551, 6.033], [10.376, 6.223, 14.209], [9.476, 6.212, 12.826], [0.943, 5.465, 8.18], [9.067, 4.085, 7.052], [7.699, 9.153, 8.983], [8.165, 1.014, 11.058], [0.387, 9.993, 7.582], [8.565, 10.033, 11.573], [7.304, 3.44, 10.534], [1.448, 0.438, 5.337], [1.073, 1.305, 11.903], [7.575, 2.54, 13.053], [7.754, 7.709, 8.271], [0.848, 3.918, 11.321], [8.077, 10.421, 8.037], [5.96, 4.281, 10.082], [7.018, 8.138, 13.108], [0.643, 8.482, 5.4], [5.111, 9.277, 5.961], [0.287, 9.986, 5.959], [4.492, 8.036, 6.844], [2.027, 2.975, 5.299], [0.948, 0.635, 8.584], [1.867, 4.512, 7.26], [6.914, 2.408, 16.378], [8.647, 9.719, 22.009], [6.39, 4.551, 17.918], [4.766, 9.712, 23.495], [9.32, 0.907, 15.055], [10.237, 0.92, 19.267], [4.365, 6.082, 15.715], [3.503, 0.642, 13.338], [9.793, 5.131, 15.913], [6.322, 7.866, 17.636], [4.934, 7.99, 19.378], [0.813, 0.958, 23.106], [4.928, 8.014, 15.862], [7.532, 0.97, 21.726], [8.909, 8.0, 18.037], [0.832, 9.596, 19.118], [6.064, 0.965, 23.12], [7.626, 6.272, 18.197], [3.404, 6.203, 22.015], [3.613, 9.659, 19.928], [1.958, 9.705, 23.534], [6.124, 6.305, 19.642], [4.767, 6.207, 23.497], [3.63, 6.155, 19.765], [1.959, 6.202, 23.534], [3.761, 2.584, 15.661], [7.212, 6.219, 23.548], [1.962, 2.704, 23.533], [0.984, 4.566, 17.065], [4.817, 4.463, 21.532], [0.815, 7.956, 23.11], [4.813, 0.96, 21.534], [0.814, 4.455, 23.109], [2.116, 2.717, 17.161], [3.767, 8.009, 17.737], [4.77, 2.715, 23.489], [6.472, 8.029, 14.606], [7.646, 2.812, 18.248], [10.255, 7.958, 19.496], [6.277, 4.607, 14.099], [4.515, 0.968, 19.443], [3.66, 2.782, 19.994], [10.384, 4.45, 19.387], [10.06, 0.97, 21.522], [6.023, 2.422, 19.259], [10.064, 7.964, 21.527], [4.817, 7.955, 21.537], [10.017, 9.719, 23.48], [6.063, 4.465, 23.122], [8.65, 6.219, 22.015], [1.538, 7.628, 16.323], [7.535, 7.967, 21.729], [7.213, 2.716, 23.542], [7.209, 9.716, 23.539], [8.891, 9.734, 19.907], [4.859, 4.455, 19.432], [5.993, 9.917, 19.192], [2.286, 0.955, 21.718], [10.018, 6.213, 23.488], [0.906, 2.717, 19.043], [8.648, 2.72, 22.011], [3.403, 9.706, 22.016], [0.861, 6.28, 19.17], [7.633, 9.587, 18.139], [8.776, 3.803, 14.94], [10.061, 4.467, 21.526], [2.29, 7.954, 21.725], [7.534, 4.472, 21.731], [2.286, 4.455, 21.72], [7.141, 10.098, 16.299], [10.02, 2.715, 23.482], [6.066, 7.962, 23.124], [3.402, 2.707, 22.011], [0.563, 0.879, 17.27], [7.47, 1.012, 15.31], [8.894, 6.15, 19.874], [8.569, 0.976, 18.082], [1.473, 8.066, 14.225], [8.259, 6.193, 16.265], [1.173, 10.084, 15.172], [4.069, 9.881, 15.889], [1.141, 2.34, 15.401], [2.522, 6.149, 17.622], [3.648, 4.185, 17.759], [3.213, 1.117, 17.904], [4.159, 9.422, 12.36], [7.399, 9.672, 12.65], [4.218, 0.95, 14.89], [5.28, 4.092, 16.046], [2.192, 9.637, 17.276], [4.579, 5.952, 13.035], [3.696, 7.993, 14.004], [9.011, 4.403, 17.889], [8.96, 2.773, 19.888]]}, "run_times": ["melt and quench of 2 cells with the learned potential PET-MAD, 64 runs (165 atoms): 2,120 to 9,281 s each on 4 vCPUs (AMD EPYC, Intel Xeon).", "r²SCAN relaxation, 128 runs (165 atoms): 113 to 1,138 s each on 16 vCPUs (AMD EPYC, Intel Xeon).", "HSE06 single point, 4 runs (165 atoms): 720 to 931 s each on 16 vCPUs (Intel Xeon)."]}